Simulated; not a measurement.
{"molecule": "ZrOCl", "what": "The cross section and rate for the ionisation of chlorooxozirconium by electrons, with its polarisability, in the gas", "formula": "ClOZr", "about": "Each species is calculated as one molecule in vacuum, in its lowest form found. Molecules are chosen to fill series, and some have never been made.", "series": ["The ions of MOCl, in the gas", "The ions of Zr(O)X, in the gas", "The ions of ZrOClₙ, in the gas"], "method": {"structure": "The lowest form found of the neutral, a doublet, from starts that the learned potential OrbMol-v2 proposed. It was relaxed in ωB97X-D3(BJ), in PySCF.", "cross_section": "The binary-encounter-Bethe (BEB) model of Kim and Rudd (Phys. Rev. A 50, 3954), a formula with no fitted constant, on the binding and kinetic energies of Hartree–Fock orbitals from PySCF 2.15.1. Those are in def2-TZVP. The level with the largest share (98%) of the orbital that ωB97X-D3(BJ)'s ion lacks is moved to ωB97M-V's vertical ionisation energy, as is any that lies above that, and the others keep Hartree–Fock's energies, which are often too deep. The rates depend strongly on those levels, so they're rougher than the peak. It's the total over all the ions that a collision gives, but leaves out excitation followed by autoionisation. Orbitals of like energies are listed together. Atoms beyond Ne have that basis uncontracted, and SBKJC core potentials, after Huo and Kim (Chem. Phys. Lett. 319, 576). Ionisation from those cores is left out.", "on_G₀W₀'s_levels": "The same sum, on ωB97X-D3(BJ)'s orbitals in that basis, with their binding energies from PySCF's G₀W₀ (density-fitted, by analytic continuation), and with no level moved. Each estimates a band of the photoelectron spectrum, without spin–orbit coupling, though beyond about 20 eV a real band often breaks up into satellites. Levels that DFT puts deeper than 40 eV only keep DFT's energies, and are marked so. A level's make-up is Löwdin's, in the free atoms' orbitals. Each spin has levels of its own, which only roughly stand for the ion's multiplets.", "dipole_and_polarisability": "ωB97M-V without its VV10 term, in PySCF, with all electrons in x2c-TZVPPall and diffuse functions. The polarisability is the electronic part alone, from the dipole in small static fields."}, "checks_against_measurements": ["On 1 measured peak cross section of a transition metal's compound, BEB on Hartree–Fock's levels is off by 0.30 Å² (2.0%), but that is too few to judge. BEB on G₀W₀'s levels is off by 9.7%.", "The rates, and the cross sections away from the peak, aren't checked.", "On 23 measured first photoelectron bands of transition metals' compounds (mostly closed shells), G₀W₀ is off by a mean of 0.25 eV (2.6%) and at most 0.7 eV, which passes the limit of 5% that was set beforehand. Their deeper levels aren't checked.", "On 16 measured polarisabilities (of hydrides, halides, three metallocenes and OsO4), ωB97M-V is off by a mean of 0.31 Å³ (3.6%), which passes the limit of 6% that was set beforehand, as do its trends. It had no case like this one, so this counts as unchecked."], "vertical_ionisation_energy_eV": {"ωB97M-V": 7.22, "PBE0-D3(BJ)": 7.3, "r²SCAN-D4": 7.27, "B2GP-PLYP-D3(BJ)": 7.18, "CCSD(T)": 7.2}, "Hartree–Fock_orbitals_[binding_eV,kinetic_eV,electrons]": [[7.6, 18.1, 1, "moved to the ionisation energy"], [12.1, 33.9, 2], [12.4, 26.4, 1], [12.5, 23.0, 1], [12.7, 46.2, 2], [13.0, 42.2, 1], [13.3, 53.1, 1], [13.5, 46.7, 1], [13.6, 53.1, 1], [13.9, 35.9, 2], [28.6, 16.3, 2], [31.2, 79.8, 2], [42.0, 41.2, 2], [42.7, 40.8, 2], [44.0, 42.3, 2], [69.8, 27.6, 2], [558.7, 794.6, 2]], "BEB_cross_section_Å²": {"8 eV": 0.158, "10 eV": 0.56, "12 eV": 0.893, "15 eV": 2.11, "20 eV": 4.28, "30 eV": 6.82, "50 eV": 8.75, "70 eV": 9.15, "100 eV": 8.88, "200 eV": 7.07, "500 eV": 4.17, "1000 eV": 2.54}, "its_peak": {"eV": 72, "Å²": 9.16}, "BEB_rate_coefficient_for_Maxwellian_electrons_m³_per_s": {"kT = 2 eV": {"value": 6.3e-16, "with_the_methods'_highest_and_lowest_ionisation_energies": [6e-16, 6.5e-16]}, "kT = 3 eV": {"value": 3.4e-15, "with_the_methods'_highest_and_lowest_ionisation_energies": [3.3e-15, 3.5e-15]}, "kT = 5 eV": {"value": 1.7e-14, "with_the_methods'_highest_and_lowest_ionisation_energies": [1.7e-14, 1.7e-14]}, "kT = 10 eV": {"value": 7.3e-14, "with_the_methods'_highest_and_lowest_ionisation_energies": [7.3e-14, 7.4e-14]}}, "on_G₀W₀'s_levels": {"G₀W₀_levels_[binding_eV,kinetic_eV,electrons,make-up]": [[7.2, 21.9, 1, "49% Zr 5s, 43% Zr 4d"], [11.0, 40.0, 2, "61% Cl 3p, 35% O 2p"], [11.6, 26.3, 2, "82% Cl 3p"], [11.6, 51.9, 3, "64% O 2p"], [11.8, 49.4, 1, "65% O 2p, 23% Zr 4d"], [12.1, 40.1, 2, "46% Cl 3p, 32% O 2p"], [12.6, 34.0, 2, "54% Cl 3p, 24% O 2p"], [23.9, 16.7, 2, "90% Cl 3s"], [26.1, 82.1, 2, "76% O 2s"], [37.4, 40.8, 3, "98% Zr 4p"], [38.2, 41.1, 3, "91% Zr 4p"], [61.2, 27.7, 2, "97% Zr 4s", "DFT's"], [522.3, 793.9, 2, "100% O 1s", "DFT's"]], "BEB_cross_section_Å²": {"8 eV": 0.144, "10 eV": 0.509, "12 eV": 0.985, "15 eV": 2.72, "20 eV": 5.12, "30 eV": 7.95, "50 eV": 10.1, "70 eV": 10.5, "100 eV": 10.1, "200 eV": 7.99, "500 eV": 4.69, "1000 eV": 2.84}, "its_peak": {"eV": 70, "Å²": 10.5}, "BEB_rate_coefficient_for_Maxwellian_electrons_m³_per_s": {"kT = 2 eV": 6.8e-16, "kT = 3 eV": 4e-15, "kT = 5 eV": 2e-14, "kT = 10 eV": 8.6e-14}, "agreement": "Its first level, at 7.21 eV, is within 1% of ωB97M-V's vertical ionisation energy. Its peak is 15% above that on Hartree–Fock's levels, and its rate at kT = 3 eV is 15% above theirs."}, "in_ωB97M-V": {"dipole_moment_D": 5.29, "mean_polarisability_Å³": "It has no value, since the dipole didn't change linearly with the field."}, "atoms_in_ωB97X-D3(BJ)_Å": "Zr 0.000 0.000 0.000; O 1.337 -0.943 -0.530; Cl -1.900 -0.353 -1.352", "run_times": ["ωB97X-D3(BJ) relaxations of a neutral species, with its vibrations, and its single points in four functionals and with spin–orbit coupling, and its ions at that structure, its Hartree–Fock orbitals and its dipole in small fields, in PySCF (3 atoms): 283 s on 4 vCPUs (AMD EPYC).", "ωB97X-D3(BJ) single points of a neutral and its cation, with the neutral's Hartree–Fock orbitals and G0W0 levels, in PySCF (3 atoms): 36 s on 4 vCPUs (AMD EPYC)."]}